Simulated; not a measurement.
{"formula": "La3BeAlS7", "space_group": "P6_3", "property": "point defect", "of": {"defect": "S vacancy", "site": ["S", "6c", 0.1125, 0.5925, 0.2845]}, "method": {"name": "DD-RSH-CAM supercell at one k-point, with the atoms held where r²SCAN left them after a search in PBEsol, and corrected for its size", "program": "VASP 6.6.1, with our DFT code for the band gap and the permittivities, and pydefect 0.10.1 for the correction", "known_error": "Seven anion vacancies' levels were 0.2 eV from measured ones on average."}, "notes": ["VASP then ran DD-RSH-CAM on four of the defect's structures and on the perfect cell, with the atoms held. Those are the states that were stable in r²SCAN or might become so, and the hybrid hasn't tested any other charge. The valence-band top is the perfect cell's highest level, moved by r²SCAN's step from its k-point to the true top, and the gap of 3.3 eV is DD-RSH-CAM's by our DFT code. DD-RSH-CAM's share of exact exchange falls from 100% at short range to 16% at long range, which is the inverse of the crystal's electronic permittivity, and is half way between at 0.4 Å.", "The remaining notes are on the crystal's structure and ground state.", "The gap in r²SCAN is typically 20 to 30% too narrow, by our tests."], "caution": "Some of these results are doubtful; see the notes after them.", "structure": {"cell": {"a": 10.198, "c": 5.989}, "sites": [["La", "6c", 0.1411, 0.3916, 0], ["Be", "2b", "1/3", "2/3", 0.4126], ["Al", "2a", 0, 0, 0.2956], ["S", "2b", "1/3", "2/3", 0.7633], ["S", "6c", 0.0785, 0.2153, 0.5527], ["S", "6c", 0.1125, 0.5925, 0.2845]], "relaxed_in": "r²SCAN", "starting_structure": "a calculated one from the Materials Project"}, "values": {"host_band_gap_eV": 3.33, "stable_charges": [2, 1, 0], "further_charges_may_be_stable": true, "transition_levels": [{"charges": "+2/+1", "above_valence_band_eV": 2.51, "below_conduction_band_eV": 0.81}, {"charges": "+1/0", "above_valence_band_eV": 2.92, "below_conduction_band_eV": 0.41}]}, "ground_state": {"method": "r²SCAN", "program": "our DFT code", "energy_above_hull_meV_per_atom": 66, "magnetic_order": "none"}, "notes_on_the_results": {"notes": ["Charges from +2 to 0 were calculated, in a supercell of 48 atoms whose images lie 10.2 Å apart. There, at one mean-value k-point, away from Γ, VASP relaxed seven defect structures with PBEsol, and then, with r²SCAN, the best at each charge that the defect held. A relaxation stops, often at its first step in the second functional, once it is predicted to gain under 4 meV more in the first or 8 meV in the second, and that gain is counted. One that runs out of steps may have up to 50 meV left. The size correction (after Kumagai and Oba) uses a static permittivity of 16.6 to 19.7 by axis. Of three sites it is on the one that is lowest at a charge of +2, by 0.58 and 0.85 eV in PBEsol. Its other charges were started only there, and on another site its levels may differ.", "As the Fermi level rises through the gap, the defect's charge seems to go from +2 to +1, then 0. (+2/+1) lies 2.51 eV above the valence-band top and 0.81 eV below the conduction-band bottom. (+1/0) lies 2.92 eV above the valence-band top and 0.41 eV below the conduction-band bottom. No negative state was found to be stable in the gap.", "Counting from the valence-band top, the study from r²SCAN's energies, in HSE06's gap of 3.0 eV, has (+2/+1) at 2.25 eV; (+1/0) at 2.71 eV. That puts (+2/+1) 0.75 eV and (+1/0) 0.30 eV below HSE06's conduction-band bottom.", "At a charge of +2, its nearest Be (at first 2.13 Å away) moves about 0.6 Å outwards. At a charge of +1, with one unpaired electron and 60% of the atoms' spin on two La, its nearest Be (at first 2.13 Å away) moves about 0.4 Å outwards. At a charge of 0, its nearest Be (at first 2.13 Å away) moves about 0.05 Å inwards.", "Much of the conduction-band bottom lies on La, whose 4f levels r²SCAN misplaces, so the defect's levels are less sure than usual. No run was made at a negative charge, since the search stops where PBEsol shows no level of the defect's own for more electrons, so such a state isn't ruled out.", "The study in r²SCAN has these doubts, which the hybrid hasn't tested. A separate search, for the crystal's doping limits, found this defect lower, with a formation energy at the valence-band top of 4.27 eV at a charge of −1 and 6.57 eV at −2, though perhaps on another site. So a stable charge or a level may be missing or wrong here.", "The remaining notes are on the crystal's structure and ground state.", "The crystal lies 66 meV per atom above another structure of this formula, one from the Materials Project in space group P6_3 too but with its atoms arranged differently."]}, "run_times": {"this_property": ["Our DFT code, r²SCAN DFPT permittivity and Born charges with their ground state (24 atoms, 45 k-points, further k-points of its own for the field's response): 23 s on 16 vCPUs (AMD EPYC).", "Our DFT code, RPA@r²SCAN dielectric matrix at one q-point with its ground state (24 atoms, 2 k-points, 2,250 empty bands, 100 eV screening cutoff): 2.0 min on 16 vCPUs (Intel Xeon).", "Our DFT code, DD-RSH-CAM single point (24 atoms, 36 k-points): 75 s on 32 vCPUs (AMD EPYC).", "Our DFT code, DD-RSH-CAM's screened stand-in single point with band energies (24 atoms, 36 k-points, bands at 2 k-points): 99 s on 32 vCPUs (AMD EPYC).", "Our DFT code, r²SCAN single point (24 atoms, 36 k-points): 31 s on 4 vCPUs (Intel Xeon).", "Our DFT code, HSE06 single point with band energies (24 atoms, 36 k-points, bands at 2 k-points): 1.7 min on 32 vCPUs (AMD EPYC).", "Our DFT code, r²SCAN single point with band energies (24 atoms, 45 k-points, bands at 4 k-points): 39 s on 4 vCPUs (Intel Xeon).", "Our DFT code, r²SCAN DFPT Γ-point phonons, permittivity and Born charges with their ground state (24 atoms, 45 k-points, further k-points of its own for the field's response): 2.8 min on 16 vCPUs (Intel Xeon).", "pydefect, finite-size charge corrections, 18 runs: 2 to 3 s each on 4 vCPUs, summing to 40 s.", "Its runs, timed or not, include those on the perfect crystal, and the semilocal search for the defect's structures."]}}